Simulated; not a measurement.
{"formula": "Ag0.492Pt0.508", "space_group": "Fm-3m", "property": "random alloy", "of": {"alloy": "Ag1-xPtx", "x": 0.508}, "method": {"name": "r²SCAN on a special quasirandom cell of 63 atoms, at 0 K and without the entropy of mixing", "program": "The DFT code, and icet 4.0 for the arrangement", "known_error": "In our tests on six alloys of two metals, the mixing energy missed the measured or fitted one by 17 meV per atom on average, and by 48 in Cu–Au."}, "notes": ["Neither end member was found to have moments, and the cell was calculated without spin.", "The distances are means over each shared site's 12 nearest atoms.", "The formation energy is relative to fcc Pt and fcc Ag.", "Our list of phases has no other structure of this formula, so none was compared."], "structure": {"cell": {"a": 4.008}, "sites": [[{"Ag": 0.492, "Pt": 0.508}, "4a", 0, 0, 0]], "relaxed_in": "r²SCAN", "starting_structure": "one between the relaxed Ag and Pt, both begun in the structure of Ag, which is a measured one from the Crystallography Open Database"}, "values": {"mixing_energy_meV_per_atom": -4.0, "interaction_parameter_eV_per_shared_site": -0.016, "formation_energy_eV_per_atom": -0.002, "density_g_per_cm3": 15.7, "volume_Å3_per_atom": 16.1, "volume_above_vegards_law_percent": -1.0, "mean_nearest_neighbour_distances_Å": {"Ag–Ag": 2.84, "Ag–Pt": 2.85, "Pt–Pt": 2.81}}, "ground_state": {"method": "r²SCAN", "program": "dft", "energy_above_hull_meV_per_atom": 78}, "notes_on_the_results": {"notes": ["Among measured and predicted phases the hull is of PtAg (R-3m) and Pt in its lowest form, and lies 82 meV per atom below the end members in this structure, from which the mixing energy is taken.", "The mixing energy takes the end members on their usual meshes, and would be −2.6 meV per atom with them on the cell's own k-points. In our tests on small cells of metals, the k-points left errors of up to 4 meV per atom in the mixing energy.", "The structure is the supercell's average, in Ag's symmetry, and the atoms lie up to 0.12 Å from its sites. A learned potential took the relaxation's first steps, and DFT finished it."]}, "run_times": {"this_property": ["r²SCAN single point, 11 runs: from 1 s (1 atom, 8×8×8 k-mesh, spin-polarised) to 33 s (1 atom, 7,560 k-points) on 4 vCPUs, summing to 85 s.", "r²SCAN single point (63 atoms, 120 k-points): 77 min on 16 vCPUs (AMD EPYC).", "r²SCAN relaxation, 4 runs (1 atom): from 6 s (17×17×17 k-mesh, 4 steps) to 9 s (24×24×24 k-mesh, 4 steps) on 4 vCPUs, summing to 27 s.", "r²SCAN relaxation (63 atoms, 48 k-points, 5 steps): 27 min on 16 vCPUs (AMD EPYC).", "r²SCAN single point with band energies, 2 runs (1 atom, 14×14×14 k-mesh, bands at 376 k-points): 2 s each on 4 vCPUs (Intel Xeon).", "The learned potential PET-MAD, first guess at the structure, which DFT may not use (1 atom): 12 s on 4 vCPUs (AMD EPYC).", "The learned potential PET-MAD, relaxations of the shaken end members, with the choice of their supercell (63 atoms): 59 s on 4 vCPUs (AMD EPYC).", "icet and the learned potential PET-MAD, search for a special quasirandom structure, and its relaxation to start DFT from (63 atoms): 45 s on 4 vCPUs (AMD EPYC).", "Together these used 28 vCPU-hours.", "Its runs, timed or not, include those on its pure end members."]}}